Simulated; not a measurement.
{"formula": "CaYO(BO3)", "space_group": "Pnma", "property": "core-level shift in X-ray photoemission", "of": {"line": "O 1s", "reference": "IrO₂, in space group 136"}, "method": {"name": "r²SCAN without spin–orbit coupling, with a core electron taken out of one atom in a supercell of 84 atoms, and the valence electrons relaxed (ΔSCF). Our own script subtracts the reference crystal's result", "program": "VASP 6.6.1, with our DFT code and pydefect 0.10.1 for a charged supercell's images", "known_error": "In our tests on 16 lines of oxides with a gap, 11 shifts were 0.4 to 1.5 eV above the measured ones, by 1.1 on average, and the others, which were Ti's and those of the narrow-gap Bi₂O₂Se, were up to 0.8 below them."}, "notes": ["The hole leaves the supercell charged. The screening part includes a correction of +0.63 eV for its periodic images, with the electrons' permittivity of 3.1 to 3.2 that our DFT code gives in r²SCAN.", "Counted from the valence band's top, as the known error's measurements of such crystals are too, a shift tells as much of that top as of the atom's charge. Counted from the Fermi level, as most spectra are, the line would lie higher by up to that top's real distance from the conduction band. The top is r²SCAN's, whose error differs between kinds of state, so a small shift between two crystals with unlike tops may be the functional's.", "The sites of O are numbered as the structure lists them, and a value without a site is the mean over its atoms.", "A positive shift is a higher binding energy than the reference's. The initial-state part is from the level's depth in the ground state, and the screening part is positive where the hole is screened less well than in the reference. Satellites, vibrations and surfaces are left out.", "The level's depth is from the crystal's own cell, and the screening part from two runs of the supercell with the same settings, with the hole and without. There the hole's atom is a species of its own, and the others may have softer PAW files.", "The reference was calculated at its measured structure.", "The remaining notes are on the crystal's structure and ground state.", "The gap in r²SCAN is typically 20 to 30% too narrow, by our tests."], "values": {"binding_energy_from_the_valence_band_top_eV": 528.52, "binding_energy_shift_eV": -1.48, "initial_state_part_eV": -3.84, "screening_part_eV": 2.36, "binding_energy_from_the_valence_band_top_by_site_eV": {"O1": 527.38, "O2": 528.86, "O3": 528.97, "O4": 528.86}, "binding_energy_shift_by_site_eV": {"O1": -2.62, "O2": -1.14, "O3": -1.03, "O4": -1.14}, "initial_state_part_by_site_eV": {"O1": -4.57, "O2": -3.58, "O3": -3.55, "O4": -3.65}, "screening_part_by_site_eV": {"O1": 1.96, "O2": 2.44, "O3": 2.52, "O4": 2.52}, "counted_from": "the valence band's top", "reference_counted_from": "the Fermi level"}, "structure": {"cell": {"a": 10.445, "b": 3.58, "c": 9.599}, "sites": [["Ca", "4c", 0.0834, 0.25, 0.1698], ["Y", "4c", 0.1126, 0.25, 0.5875], ["B", "4c", 0.1997, 0.25, 0.8685], ["O", "4c", 0.0065, 0.25, 0.3856], ["O", "4c", 0.0676, 0.25, 0.8511], ["O", "4c", 0.2511, 0.25, 0.0006], ["O", "4c", 0.2761, 0.25, 0.7502]], "relaxed_in": "r²SCAN", "starting_structure": "a calculated one from the Materials Project"}, "ground_state": {"method": "r²SCAN", "program": "our DFT code", "energy_above_hull_meV_per_atom": 0, "magnetic_order": "none"}, "run_times": {"this_property": ["Our DFT code, r²SCAN DFPT permittivity and Born charges with their ground state (28 atoms, 32 k-points, further k-points of its own for the field's response): 62 s on 4 vCPUs (Intel Xeon 6975P-C).", "pydefect, image-charge correction: 2 s on 4 vCPUs (AMD EPYC).", "Its runs, timed or not, include those on its reference."]}}